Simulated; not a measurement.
{"material": "amorphous B₃₄Al₂₅P₂₅Si₁₆ oxide", "family": "silicate glasses and oxynitrides", "design": {"base": "B", "second": "Al", "second_percent": 25, "third": "P", "third_percent": 25, "fourth": "Si", "fourth_percent": 16, "nitrogen": 0}, "nominal_atomic_percent": {"Al": 8.83, "B": 12.01, "O": 64.66, "P": 8.83, "Si": 5.65}, "method": "One cell of this glass, which learned potentials quenched from the melt and DFT then relaxed. One cell's values scatter about the glass's. Springs kept the hot anions from pairing. So fast a quench leaves more disorder than a real glass has, and the composition may really crystallise or unmix. VASP then calculated the cells in r²SCAN+rVV10 at one k-point, without spin. A cell counts as relaxed if no force is over 0.15 eV/Å. A learned potential proposes how the ions follow a strain or a field, and directions in which it slides are pinned. That can leave one cell's modulus a fifth too high. The moduli are Voigt's averages, an upper bound. Neighbours are counted within 1.32 times the cation's usual distance to its three nearest anions, and their means are over the cations. The mean bond length averages each kind of bond's median. The formation energy is from the elements' crystals and molecules, whose runs had their own cutoff and k-meshes, with no correction. The electrons' responses are plain r²SCAN's. The spectrum is of independent electrons on a finer mesh, with the empty bands raised by HSE06's shift. Tauc's line is fitted where α is 30,000 to 200,000 per cm, and no gap is given where it ends well below the cells' lowest transitions. The index is at 633 nm, from ε∞ in a finite field, with that spectrum's dispersion.", "check_against_measurements": {"summary": "Against measurements on dense films and bulk glasses of oxides and oxynitrides, this method's mean error, and its root-mean-square error in a change, were: density 1% low and 5% (45 cases); Young's modulus 18% low and 21% (29 cases); index 1% high and 3% (34 cases); dielectric constant κ 3% low and 37% (76 cases); Tauc gap 13% low and 23% (31 cases, and 1 with no value). Over amorphous materials of all sorts, they were 1% high and 2% for 50 bond lengths, and 1% high and 13% for 53 coordination numbers. No formation energy or thermal conductivity was compared.", "properties": {"density": {"bar": "met", "least_change_taken_as_resolved": "12%"}, "Young's modulus": {"bar": "missed, with an error in a change of 21% (23% among films), against a bar of 11% and 64% for predicting no change", "least_change_taken_as_resolved": "26%"}, "refractive index": {"bar": "missed, with an error in a change of 4.1% among films, against a bar of 3.5% and 19% for predicting no change", "least_change_taken_as_resolved": "7%"}, "dielectric constant κ": {"bar": "missed, with an error in a change of 37% (45% among films), against a bar of 15% and 90% for predicting no change", "least_change_taken_as_resolved": "57%"}, "Tauc gap": {"bar": "missed, with an error in a change of 23%, against a bar of 9% and 39% for predicting no change", "least_change_taken_as_resolved": "26%"}, "mean bond length": {"bar": "missed, with an error in a change of 2.7% among films, against a bar of 2% and 22% for predicting no change", "least_change_taken_as_resolved": "4%"}, "mean coordination number": {"bar": "missed, with an error in a change of 13% (15% among films), against a bar of 10% and 69% for predicting no change", "least_change_taken_as_resolved": "17%"}}}, "atoms_in_the_cell": {"Al": 9, "B": 12, "O": 64, "P": 9, "Si": 5}, "density_g_per_cm3": 2.365, "youngs_modulus_gpa": 52.604, "mean_coordination": 3.714, "mean_bond_length_angstrom": 1.563, "formation_energy_ev_per_atom": -2.708, "bulk_modulus_gpa": 31.011, "shear_modulus_gpa": 21.607, "failures": [], "structure_from_the_learned_potential": {"cubic_cell_side_angstrom": 10.775, "positions_angstrom": {"Al": [[8.8, 7.957, 3.842], [0.773, 7.243, 6.674], [10.677, 1.332, 5.409], [6.101, 7.42, 5.141], [4.425, 0.568, 5.661], [3.25, 8.56, 0.623], [7.503, 3.302, 1.78], [2.149, 2.68, 1.34], [7.328, 3.247, 7.288]], "B": [[6.025, 7.342, 7.879], [5.95, 4.547, 4.971], [8.866, 6.582, 10.158], [7.127, 5.886, 3.213], [10.281, 3.749, 2.113], [0.633, 8.01, 1.452], [9.083, 8.418, 0.574], [1.039, 9.475, 5.002], [3.224, 3.939, 9.626], [9.895, 2.764, 7.705], [0.19, 7.811, 9.101], [9.975, 10.027, 9.839]], "O": [[8.3, 5.4, 9.773], [3.065, 3.557, 0.125], [9.022, 9.61, 10.721], [9.192, 3.003, 1.995], [7.789, 8.069, 5.425], [10.169, 6.91, 4.147], [7.473, 7.553, 7.877], [6.348, 2.112, 2.296], [2.949, 3.144, 8.516], [3.423, 0.944, 6.977], [0.133, 3.422, 5.233], [10.129, 6.89, 9.743], [9.136, 9.609, 3.687], [8.978, 3.704, 7.457], [5.141, 8.152, 3.952], [5.867, 10.33, 3.014], [2.274, 0.86, 1.998], [7.217, 1.564, 7.628], [1.088, 5.5, 6.345], [2.635, 3.777, 5.273], [1.606, 0.926, 8.74], [10.009, 5.189, 2.417], [4.389, 2.058, 4.724], [1.476, 8.652, 0.682], [1.181, 7.359, 8.338], [3.897, 6.973, 0.467], [1.403, 9.757, 3.596], [3.229, 3.229, 2.796], [4.295, 1.179, 9.46], [3.79, 9.192, 2.173], [10.656, 2.873, 8.917], [1.303, 5.302, 3.93], [3.992, 9.519, 10.198], [0.307, 10.368, 5.654], [8.145, 0.339, 2.054], [6.507, 4.184, 8.572], [1.417, 8.257, 5.442], [8.223, 9.831, 7.185], [5.443, 7.185, 9.06], [6.015, 0.165, 0.452], [9.759, 7.786, 6.85], [1.229, 1.433, 4.165], [7.094, 4.814, 2.486], [10.591, 0.368, 2.324], [1.106, 6.954, 2.258], [5.924, 5.345, 10.717], [10.024, 8.171, 1.564], [10.148, 1.667, 6.993], [5.938, 10.614, 6.107], [3.841, 10.211, 4.455], [0.781, 3.481, 2.072], [0.983, 1.919, 0.14], [6.463, 3.751, 5.856], [6.131, 10.176, 8.73], [8.211, 7.414, 0.241], [9.223, 1.231, 4.257], [5.42, 7.28, 6.693], [10.068, 0.605, 9.658], [10.743, 9.177, 9.14], [7.579, 7.132, 2.983], [4.76, 4.456, 4.289], [7.358, 3.345, 0.013], [6.59, 5.783, 4.581], [3.714, 5.181, 9.273]], "P": [[0.486, 1.603, 9.565], [9.236, 0.242, 3.125], [6.999, 4.544, 9.955], [4.609, 9.465, 3.387], [8.372, 8.337, 6.888], [3.731, 3.284, 4.182], [1.204, 4.437, 5.277], [1.29, 0.429, 3.038], [0.215, 6.086, 3.157]], "Si": [[6.498, 0.59, 1.907], [3.118, 1.545, 8.406], [6.828, 0.055, 7.419], [5.09, 10.616, 9.913], [4.636, 6.205, 10.087]]}}, "structure_relaxed_by_dft": {"cubic_cell_side_angstrom": 10.844, "positions_angstrom": {"Al": [[8.837, 7.989, 3.894], [0.752, 7.295, 6.69], [10.722, 1.325, 5.424], [6.121, 7.506, 5.184], [4.423, 0.575, 5.711], [3.326, 8.587, 0.646], [7.574, 3.356, 1.803], [2.157, 2.681, 1.373], [7.359, 3.269, 7.325]], "B": [[6.072, 7.387, 7.935], [5.951, 4.608, 5.019], [8.922, 6.647, 10.173], [7.146, 5.935, 3.242], [10.358, 3.759, 2.15], [0.686, 8.037, 1.438], [9.177, 8.465, 0.565], [1.017, 9.525, 5.01], [3.279, 3.921, 9.751], [9.953, 2.759, 7.737], [0.187, 7.892, 9.118], [10.055, 10.106, 9.916]], "O": [[8.338, 5.474, 9.772], [3.132, 3.534, 0.186], [9.107, 9.669, 10.796], [9.25, 3.034, 2.078], [7.831, 8.111, 5.466], [10.215, 6.942, 4.144], [7.524, 7.627, 7.927], [6.412, 2.153, 2.274], [2.988, 3.13, 8.636], [3.436, 0.943, 7.047], [0.124, 3.441, 5.259], [10.167, 6.965, 9.714], [9.182, 9.628, 3.656], [9.022, 3.69, 7.487], [5.211, 8.305, 4.003], [5.859, 10.462, 2.999], [2.238, 0.858, 2.006], [7.241, 1.572, 7.61], [1.052, 5.548, 6.351], [2.614, 3.817, 5.304], [1.606, 0.936, 8.815], [10.115, 5.229, 2.387], [4.384, 2.094, 4.823], [1.554, 8.652, 0.668], [1.179, 7.452, 8.342], [3.98, 7.0, 0.482], [1.397, 9.827, 3.602], [3.223, 3.201, 2.867], [4.3, 1.132, 9.538], [3.816, 9.239, 2.207], [10.714, 2.872, 8.957], [1.272, 5.32, 3.948], [4.104, 9.531, 10.298], [0.286, 10.424, 5.662], [8.182, 0.337, 2.087], [6.574, 4.16, 8.656], [1.387, 8.298, 5.438], [8.241, 9.896, 7.198], [5.508, 7.174, 9.116], [6.086, 0.195, 0.433], [9.804, 7.87, 6.882], [1.199, 1.429, 4.18], [7.135, 4.841, 2.543], [10.633, 0.36, 2.347], [1.129, 7.004, 2.3], [6.002, 5.353, 10.78], [10.148, 8.197, 1.514], [10.236, 1.668, 7.019], [5.931, 10.66, 6.147], [3.849, 10.332, 4.452], [0.786, 3.462, 2.116], [0.999, 1.984, 0.121], [6.506, 3.843, 5.911], [6.188, 10.259, 8.78], [8.3, 7.457, 0.235], [9.266, 1.179, 4.291], [5.465, 7.362, 6.745], [10.154, 0.623, 9.761], [10.823, 9.262, 9.205], [7.629, 7.173, 3.011], [4.751, 4.473, 4.345], [7.505, 3.419, 0.034], [6.547, 5.861, 4.599], [3.773, 5.166, 9.393]], "P": [[0.488, 1.628, 9.633], [9.277, 0.209, 3.143], [7.088, 4.575, 10.013], [4.633, 9.578, 3.402], [8.413, 8.4, 6.926], [3.726, 3.302, 4.246], [1.178, 4.47, 5.301], [1.263, 0.429, 3.051], [0.214, 6.13, 3.164]], "Si": [[6.545, 0.624, 1.897], [3.131, 1.529, 8.486], [6.851, 0.054, 7.441], [5.152, 10.668, 9.981], [4.706, 6.214, 10.169]]}}, "run_times": ["melt and quench on the learned potential PET-MAD-S 1.6 (with VASP's single points, to correct its pressure), 6 runs (96 to 102 atoms): 6,883 to 9,800 s each on 4 vCPUs (AMD EPYC).", "r²SCAN+rVV10 relaxation in VASP, 6 runs (96 to 102 atoms): 243 to 896 s each on 16 vCPUs (AMD EPYC, Intel Xeon).", "r²SCAN response to a field in VASP, 4 runs (99 to 102 atoms): 795 to 2,041 s each on 16 vCPUs (AMD EPYC, Intel Xeon).", "r²SCAN response to a field in VASP (again, by damped steps, as the Born charges had missed their sum rule), 4 runs (99 to 102 atoms): 911 to 3,360 s each on 16 vCPUs (AMD EPYC, Intel Xeon).", "r²SCAN+rVV10 force constants in VASP, 4 runs (99 to 102 atoms): 542 to 633 s each on 16 vCPUs (AMD EPYC, Intel Xeon).", "r²SCAN+rVV10 elastic constants in VASP, 6 runs (96 to 102 atoms): 881 to 977 s each on 16 vCPUs (AMD EPYC, Intel Xeon).", "HSE06 levels in VASP, 4 runs (99 to 102 atoms): 153 to 226 s each on 16 vCPUs (AMD EPYC, Intel Xeon).", "r²SCAN optical spectrum in VASP, 4 runs (99 to 102 atoms): 445 to 806 s each on 16 vCPUs (AMD EPYC)."]}